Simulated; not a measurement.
{"formula": "SmPt3B", "space_group": "P4mm", "property": "Bader charges", "method": {"name": "r²SCAN, with Bader's analysis of the density", "program": "our DFT code", "known_error": "In our tests on ten compounds of lanthanides with 4f in the core, our DFT code's charge on the lanthanide was 0.03 to 0.08 e higher than VASP's, and no other element's differed by more."}, "notes": ["Sites are numbered by element in the order of the structure's list, and are given only where an element's atoms differ by 0.05 e or more.", "A Bader charge is not an oxidation state: in a salt it's usually smaller, and in an alloy it also counts how the atoms share the space.", "Our own script averages the atoms' charges, and gives any maximum of the density on a bond between two like atoms of a non-metal or metalloid to those atoms.", "Electrons between the atoms, as in an electride, count as an atom's unless the density has a maximum there.", "The values leave out spin–orbit coupling.", "The remaining notes are on the crystal's structure and ground state.", "Sm is calculated as trivalent, with its 4f electrons held in the core, so their moment and levels are left out. Its PAW file is pslibrary's, regenerated with an added f projector that was set by agreement with VASP.", "The ground state's values with spin–orbit coupling are our DFT code's without it, plus the changes that VASP finds in r²SCAN, since our DFT code can't add it with our PAW files that hold 4f electrons in the core."], "values": {"mean_charges_e": {"Sm": 1.78, "Pt": -0.71, "B": 0.35}, "charges_of_unlike_sites_e": {"Pt1": -0.95, "Pt2": -0.59}, "mean_basin_volumes_Å3": {"Sm": 15.8, "Pt": 19.4, "B": 6.7}}, "structure": {"cell": {"a": 3.993, "c": 5.062}, "sites": [["Sm", "1a", 0, 0, 0], ["Pt", "1b", 0.5, 0.5, 0.1178], ["Pt", "2c", 0.5, 0, 0.5184], ["B", "1b", 0.5, 0.5, 0.7077]], "relaxed_in": "r²SCAN", "starting_structure": "a calculated one from the Open Quantum Materials Database"}, "ground_state": {"method": "r²SCAN", "program": "our DFT code", "energy_above_hull_meV_per_atom": 0, "magnetic_order_without_4f_moments": "none"}, "run_times": {"this_property": ["Our DFT code, r²SCAN single point with Bader charges (5 atoms, 1,134 k-points): 22 s on 4 vCPUs (AMD EPYC)."]}}